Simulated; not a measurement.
{"formula": "RhPt3B", "space_group": "Immm", "property": "relaxed structure and formation energy", "method": {"name": "r²SCAN", "program": "our DFT code", "known_error": "On alloys and other crystals with few anions or none in our tests, it missed measured formation enthalpies by 0.05 eV per atom and volumes by 1.5% on average. Its competing phases and elements may have used any of our builds. Put on one zero, their energies agreed within 0.13 meV per atom in nine of ten, but about one magnetic run in fifty ended in another state."}, "notes": ["A learned potential took the relaxation's first steps, and DFT finished it. No distortion of lower symmetry was looked for, except any that an order of spins or orbitals brings, so the crystal may be unstable against one.", "The values with spin–orbit coupling rest on a further run, with no atom moved. All the others leave it out. In our tests on six compounds, our DFT code and VASP differed by 0.01 eV per atom on average in the coupling's effect on the formation energy.", "The hull is built from a list of measured and predicted phases of these elements, in the same method. Most of those were relaxed by a learned potential and then loosely by DFT, which in a few left the potential's cell as it was.", "In our tests the cohesive energies of 22 transition metals missed by 0.4 eV per atom on average, and a compound carries its elements' errors in proportion.", "The states at the Fermi level are averaged over about 0.1 eV.", "A label such as Pt1 counts that element's sites, in the structure's order.", "The formation energy is relative to fcc Rh, fcc Pt and α-rhombohedral B.", "Our list of phases has no other structure of this formula, so none was compared."], "values": {"formation_energy_eV_per_atom": -0.127, "energy_above_hull_meV_per_atom": 97, "cohesive_energy_eV_per_atom": 5.86, "band_gap_eV": 0.0, "states_at_fermi_level_per_eV_per_atom": 0.9, "unenhanced_sommerfeld_coefficient_mJ_per_K2_per_mol_of_atoms": 2.11, "density_g_per_cm3": 16.91, "volume_Å3_per_atom": 13.73, "magnetic_order": "none", "formation_energy_with_spin_orbit_eV_per_atom": -0.112, "band_gap_with_spin_orbit_eV": 0.0, "states_at_fermi_level_with_spin_orbit_per_eV_per_atom": 0.84, "dimensions_of_bonding": 3, "is_polar": false, "nearest_neighbours_Å": {"Pt–B": 2.04, "Rh–B": 2.12}, "neighbours": {"Rh": "2 B at 2.12 Å (98° apart), 8 Pt (4 at 2.76 and 4 at 2.96 Å) and 2 Rh at 2.77 Å", "Pt1": "2 B at 2.17 Å (101° apart) and 10 Pt (1 at 2.76, 5 at 2.77 and 4 at 2.96 Å)", "Pt2": "1 B at 2.04 Å, 4 Rh (2 at 2.76 and 2 at 2.96 Å) and 6 Pt (2 at 2.77, 2 at 2.78 and 2 at 2.96 Å)", "B": "4 Pt (2 at 2.04 and 2 at 2.17 Å) and 2 Rh at 2.12 Å [BPt₄Rh₂ octahedron, angles 79 to 100°]"}, "lowest_mixture_of_other_formulas": [{"formula": "RhPtB", "space_group": "Pnma", "share_of_atoms": 0.6, "formation_energy_eV_per_atom": -0.374, "structure_is_from": "our own calculations"}, {"formula": "Pt", "share_of_atoms": 0.4}], "energy_above_that_mixture_meV_per_atom": 97}, "structure": {"cell": {"a": 5.531, "b": 6.562, "c": 7.566}, "sites": [["Rh", "4e", 0.25, 0, 0], ["Pt", "4f", 0.2495, 0.5, 0], ["Pt", "8l", 0, 0.2508, 0.2698], ["B", "4g", 0, 0.2445, 0]], "relaxed_in": "r²SCAN", "before_relaxation": {"source": "a calculated one from the Alexandria database", "space_group": "Immm", "cell": {"a": 5.576, "b": 6.584, "c": 7.677}, "sites": [["Rh", "4e", 0.2502, 0, 0], ["Pt", "4f", 0.25, 0.5, 0], ["Pt", "8l", 0, 0.2508, 0.269], ["B", "4g", 0, 0.2453, 0]]}}, "notes_on_the_results": {"notes": ["No lower state came from starting with parallel or opposed spins."]}, "run_times": {"relaxation_and_ground_state": ["The learned potential PET-MAD, first guess at the structure, which DFT may not use (10 atoms): 13 s on 4 vCPUs (AMD EPYC).", "Our DFT code, r²SCAN single point, 10 runs (10 atoms): from 6 s (256 k-points, light settings) to 38 s (256 k-points, spin-polarised, light settings) on 4 vCPUs, summing to 2.6 min.", "Our DFT code, r²SCAN single point, 7 runs (spin-polarised, light settings): from 12 s to 24 s (both of those: 20 atoms, 128 k-points) on 16 vCPUs, summing to 2.0 min.", "Our DFT code, r²SCAN relaxation (10 atoms, 288 k-points, 7 steps): 12 s on 16 vCPUs (Intel Xeon).", "Our DFT code, r²SCAN single point with band energies (10 atoms, 320 k-points, bands at 268 k-points): 15 s on 16 vCPUs (Intel Xeon).", "Our DFT code, r²SCAN single point with density of states (10 atoms, 180 k-points, 1,440-point k-mesh for the density of states): 17 s on 16 vCPUs (Intel Xeon).", "Our DFT code, r²SCAN+SOC single point with density of states (10 atoms, 180 k-points, 1,440-point k-mesh for the density of states): 31 s on 16 vCPUs (Intel Xeon).", "Together these used 64 vCPU-minutes."]}}